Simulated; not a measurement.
{"title": "Diffusion of Al through TiN, by N vacancies", "series": ["Al in conducting nitrides, on a non-metal's site", "Guests in TiN, on the N site"], "method": "Plane-wave PAW DFT in our DFT code, in a neutral periodic cell of the ideal crystal, of fixed size, at 0 K, with no zero-point energy or spin–orbit coupling. The learned potential PET-OMat-S 1.0 proposed starting structures, and gives none of the values. r²SCAN relaxed them with quicker settings: a 2×2×2 k-mesh, a smearing of 0.2 eV, coarser grids, larger cores for a host's late metals, and plane waves that fade out around 390 eV. r²SCAN's energies are single points at those structures, on a 6×6×6 mesh (interpolated from a coarser one) with that cutoff at 510 eV and a search for lower electronic and magnetic states, and are extrapolated from a smearing of 0.1 eV to none. PBEsol, RPBE and optB86b-vdW gave single points on the coarse mesh, with spin only where r²SCAN has moments and with those structures stretched to each one's own lattice, and take r²SCAN's correction for the mesh. HSE06 did likewise at r²SCAN's lattice, for r²SCAN's lowest form and highest saddle alone, though a hybrid on so coarse a mesh is unreliable in a conductor.", "search": "The potential found 3 forms and tried 17 paths between them. r²SCAN then made 4 relaxations, screened the saddles that could matter by single points, and made 2 climbing-image elastic bands, from bent starts. No saddle's vibrations were calculated. The search allows one vacancy, within 5.4 Å of the guest, and at most one host atom on a wrong site, so it leaves out clusters of vacancies. This is diffusion through the perfect lattice, while in a real film grain boundaries are often much faster.", "definitions": "The migration barrier is the highest saddle of the lowest path found on which the guest can travel without end, over the defect's lowest form. The pair has to travel as a whole, so the vacancy must also get round the guest, or leave it and come back. A binding energy is positive where the two attract. The activation energies are the highest saddle over the lone guest on its site, with and without the cost of making the vacancy, and hold at low temperature while few guests are paired. But where a vacancy costs less than the binding energy, most guests on these sites are paired in equilibrium, so the one with equilibrium vacancies counts from the pair, and equals the migration barrier. Clusters aren't allowed for. A guest that prefers another sort of site has to pay that difference too. A removed host atom goes to a reservoir at either of two limits. Each is where the host meets that pure element (hexagonal close-packed Ti; N₂ gas) or, if that comes first, where the other element's vacancies cost nothing. Each method has its own limits, which are named as in r²SCAN. These are outer bounds, which ignore antisites, the host's other compounds and any that the guest would form. A relaxation volume is by how much the defect would swell a free crystal, and directions are on the conventional cell's three axes.", "known_errors": "Against measurements, the main method's activation energies with equilibrium vacancies, taken at a pure element's chemical potential or midway between the two and not at these records' narrower limits, were 51% off on average (2.25 eV, and at worst 101% too high, for Mo in MoSi₂) for 10 cases in TiC, ZrC, NbC, NiAl, MoSi₂, TiSi₂, CoSi₂ and TiN, and 9 were too high. That misses our mark for the values. The other functionals erred alike. The cell's size and the search's limits explain a part. The rest, which wasn't tested, is probably that real samples are off stoichiometry, and diffuse by clusters of defects or along boundaries. So diffusion in a real film may be many decades faster. The barrier wasn't checked apart from the other terms. In tests, a final mesh 1.6 times as dense moved 9 barriers by 0.01 eV on average (0.4% of their size, and 0.03 eV at most), and 21 vacancies' formation energies by 0.03 eV on average (1.4% of their size, and 0.13 eV at most). Cells of twice the size moved 14 barriers by 0.09 eV on average (3.0% of their size, and 0.39 eV at most), and 12 vacancies' formation energies by 0.07 eV on average (2.3% of their size, and 0.29 eV at most). VASP in our DFT code's place moved 7 barriers by 0.01 eV on average (0.3% of their size, and 0.02 eV at most), and 4 vacancies' formation energies by 0.01 eV on average (0.3% of their size, and 0.02 eV at most). The search can miss a lower path or form. Of 53 routes that a test searched again, twice as hard and with other potentials, 4 ended with a saddle or a resting form over 0.1 eV lower, and 2 with one that much higher, by up to 23% of the barrier. Binding energies are less sure in proportion. The denser mesh moved 7 of them by 0.03 eV on average (9% of their size, and 0.06 eV at most), and the larger cells moved 10 by 0.04 eV (10%, and 0.14 eV at most).", "host": {"name": "TiN", "structure": "rock salt", "space_group": "Fm-3m (225)", "r²SCAN lattice constants, Å": [4.232, 4.232, 4.232], "r²SCAN bulk modulus, GPa": 296, "supercell": "128 sites, at least 11.97 Å from their images", "formation energy, eV per atom": {"r²SCAN": -1.95, "PBEsol": -1.93, "RPBE": -1.52, "optB86b-vdW": -1.94}, "r²SCAN mean Bader charges, e": {"Ti": 1.83, "N": -1.83}, "r²SCAN chemical potentials, in eV from the pure elements'": {"Ti-rich (where N vacancies cost nothing)": {"Ti": -0.89, "N": -3.01}, "N-rich (where Ti vacancies cost nothing)": {"Ti": -3.11, "N": -0.8}}}, "values": {"migration barrier, eV": {"r²SCAN": 2.27, "PBEsol": 2.12, "RPBE": 1.91, "optB86b-vdW": 2.16, "HSE06": 2.08}, "vacancy's formation energy, eV": {"against pure N": {"r²SCAN": 3.01, "PBEsol": 2.77, "RPBE": 2.05, "optB86b-vdW": 2.93}, "Ti-rich (where N vacancies cost nothing)": {"r²SCAN": 0.0, "PBEsol": 0.0, "RPBE": 0.0, "optB86b-vdW": 0.0}, "N-rich (where Ti vacancies cost nothing)": {"r²SCAN": 2.22, "PBEsol": 2.54, "RPBE": 1.76, "optB86b-vdW": 2.52}}, "activation energy with equilibrium vacancies, eV": {"Ti-rich (where N vacancies cost nothing)": {"r²SCAN": 2.27, "PBEsol": 2.12, "RPBE": 1.91, "optB86b-vdW": 2.16}, "N-rich (where Ti vacancies cost nothing)": {"r²SCAN": 4.28, "PBEsol": 4.53, "RPBE": 3.52, "optB86b-vdW": 4.54}}, "binding energy of the lowest pair, eV": {"r²SCAN": 0.21, "PBEsol": 0.13, "RPBE": 0.16, "optB86b-vdW": 0.13}, "activation energy at a fixed concentration of vacancies, eV": {"r²SCAN": 2.07, "PBEsol": 2.0, "RPBE": 1.75, "optB86b-vdW": 2.02}, "r²SCAN binding energy of a pair 5.18 Å apart, partly with the quicker settings, eV": 0.0, "the path's highest hop that moves the guest": {"in which": "the guest moves 2.71 Å", "its top over the lowest pair, eV": {"r²SCAN": 1.26, "PBEsol": 1.25, "RPBE": 1.18, "optB86b-vdW": 1.26}}, "directions": "That barrier is for travel in all three dimensions.", "agreement": "r²SCAN, PBEsol, RPBE and optB86b-vdW put the migration barrier from 1.91 to 2.27 eV, a spread of 16% of r²SCAN's value."}, "rates": {"about": "Each is log₁₀ of a rate in s⁻¹, as ν exp(−E/kT) with that functional's energy. ν is 9.3 THz, the frequency in a sine-shaped well of the limiting hop's r²SCAN height, length and mass. That leaves out the entropy and the number of equivalent hops, which can add two or more decades, and an error of 0.1 eV is 0.75 decades at 400 °C.", "one pair's passages over the highest saddle": {"100 °C": {"r²SCAN": -17.8, "PBEsol": -15.7, "RPBE": -12.8, "optB86b-vdW": -16.1}, "400 °C": {"r²SCAN": -4.1, "PBEsol": -2.9, "RPBE": -1.3, "optB86b-vdW": -3.2}, "800 °C": {"r²SCAN": 2.3, "PBEsol": 3.0, "RPBE": 4.0, "optB86b-vdW": 2.8}}}, "the lowest form, in r²SCAN": {"form": "The guest is on a site of N, 0.14 Å from its centre. Empty site: N (2.8 Å from the guest).", "guest's nearest atoms' distances, Å": {"Ti": [2.27, 2.27, 2.31, 2.31, 2.35, 2.35], "N": [2.95, 2.95]}, "guest's Bader charge, e": -0.33, "guest's Bader volume, Å³": 13.9, "guest's moment, μB": 0.0, "relaxation volume, Å³": 13.1, "atoms around the guest (x y z from it, Å)": "Ti 0.00 -0.25 2.26; Ti 0.00 2.26 -0.25; Ti -2.30 -0.11 -0.11; Ti 2.31 -0.11 -0.11; Ti 0.00 -0.12 -2.35; Ti 0.00 -2.35 -0.12; N 2.13 -0.11 2.04; N 2.13 2.04 -0.11; N -2.13 -0.11 2.04; N -2.13 2.04 -0.11; N 0.00 -2.26 2.05; N 0.00 2.05 -2.26; N 2.14 -2.24 -0.10; N 2.14 -0.10 -2.24; N -2.14 -2.24 -0.10; N -2.14 -0.10 -2.24; N 0.00 -2.23 -2.23"}, "the highest saddle, in r²SCAN": {"on a hop in which": "an atom of N moves 3.03 Å", "that atom's nearest atoms' distances, Å": {"Al": [1.79], "Ti": [1.92, 1.93, 2.04]}, "guest's nearest atoms' distances, Å": {"N": [1.79], "Ti": [2.32, 2.32, 2.33, 2.33]}, "guest's Bader charge, e": 0.32, "guest's Bader volume, Å³": 11.1, "guest's moment, μB": 0.0, "relaxation volume, Å³": 17.7, "atoms around the guest (x y z from it, Å)": "N 1.08 1.25 0.70; Ti -0.12 -0.17 -2.31; Ti -0.30 2.30 -0.10; Ti 2.31 -0.28 0.11; Ti 0.00 -0.18 2.32; Ti -2.35 -0.14 0.06; Ti -0.07 -2.37 0.06; N 2.05 -0.12 -2.06; N -0.10 2.02 -2.10; N -2.28 2.03 0.02; N -2.22 -0.13 -2.11; N -0.07 -2.26 -2.09; N -2.20 -0.12 2.18; N 2.09 -2.30 0.05; N 2.16 -0.24 2.28; N -2.20 -2.25 0.04; N -0.06 -2.26 2.19"}, "path": {"about": "Energies here are r²SCAN's with the quicker settings, over form A, which is the lowest with the final ones. These hops can be repeated without end, and each round advances the guest by 1.5 Å along [1 1 0] on average.", "forms": {"A": {"energy, eV": 0.0, "form": "The guest is on a site of N, 0.14 Å from its centre. Empty site: N (2.8 Å from the guest)."}}, "hops": [{"from": "A", "to": "A", "in which": "an atom of N moves 3.03 Å", "top, eV": 2.29}, {"from": "A", "to": "A", "in which": "the guest moves 2.71 Å", "top, eV": 1.29}]}, "run_times": ["r²SCAN relaxation of the perfect supercell, in our DFT code (128 atoms): 56 s on 16 vCPUs (AMD EPYC).", "r²SCAN single points at the full cutoff, on the fine mesh with a search for lower electronic states, and on the coarse mesh, in our DFT code, 7 runs (127 to 128 atoms): 344 to 660 s each on 32 vCPUs (AMD EPYC, Intel Xeon).", "single points in PBEsol, RPBE, optB86b-vdW, in our DFT code, 4 runs (127 to 128 atoms): 116 to 715 s each on 8 vCPUs (AMD EPYC).", "relaxations of a reference crystal or molecule in each functional, in our DFT code, 8 runs (2 to 4 atoms): 4 to 13 s each on 8 vCPUs (AMD EPYC).", "a search for forms and paths with the learned potential PET-OMat-S 1.0, which only proposes structures (127 atoms): 395 s on 8 vCPUs (AMD EPYC).", "a stretch of the search for the lowest path, which is many r²SCAN relaxations and elastic bands, in our DFT code (127 atoms): 907 s on 16 vCPUs (AMD EPYC).", "single points in HSE06, in our DFT code (127 atoms): 51 s on one H200.", "a search for single sites' forms with the learned potential PET-OMat-S 1.0, which only proposes structures, 2 runs (127 to 128 atoms): 70 to 340 s each on 4 vCPUs (AMD EPYC).", "r²SCAN relaxations of one site, in our DFT code, 2 runs (127 to 128 atoms): 56 to 114 s each on 8 vCPUs (AMD EPYC)."]}